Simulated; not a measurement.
{"formula": "Ba4GeI3", "space_group": "P2/c", "property": "plasma frequency and Fermi velocity", "method": {"name": "r²SCAN+rVV10", "program": "The DFT code and BoltzTraP2 26.3.1", "known_error": "In our tests on 28 metals, its plasma frequencies missed the measured ones by 13% in the median and were mostly too high, most of all in the magnets Fe and FeSn, at 1.7 and 2.6 times the measured."}, "notes": ["BoltzTraP2 interpolated the bands from 664 irreducible k-points. The sums over the Fermi surface are at 300 K, without spin–orbit coupling. The plasma frequency is Drude's, unscreened. All electrons are taken to have one mean free path λ, which isn't calculated. Correlations that make electrons heavier are left out."], "structure": {"cell": {"a": 8.608, "b": 9.878, "c": 8.503, "beta": 109.35}, "sites": [["Ba", "4g", 0.2197, 0.1068, 0.0024], ["Ba", "4g", 0.2306, 0.3566, 0.4779], ["Ge", "2e", 0, 0.1322, 0.25], ["I", "2e", 0, 0.6255, 0.25], ["I", "2f", 0.5, 0.3796, 0.25], ["I", "2f", 0.5, 0.8683, 0.25]], "relaxed_in": "r²SCAN+rVV10", "starting_structure": "a calculated one from the Alexandria database"}, "values": {"plasma_frequency_eV": 2.36, "rms_fermi_velocity_1e5_m_per_s": 5.03, "resistivity_times_mean_free_path_1e-16_ohm_m2": 45.4, "lowest_plasma_frequency_eV": 2.26, "highest_plasma_frequency_eV": 2.51, "resistivity_times_mean_free_path_along_best_axis_1e-16_ohm_m2": 39.6, "resistivity_times_mean_free_path_along_worst_axis_1e-16_ohm_m2": 49.4}, "ground_state": {"method": "r²SCAN+rVV10", "program": "dft", "energy_above_hull_meV_per_atom": 3, "magnetic_order": "none"}, "notes_on_the_results": {"notes": ["The plasma frequency is 2.51 eV along [101], 2.30 along b and 2.26 along [10−1], with a root mean square of 2.36. On their own k-mesh, these sums have 0.36 states per eV and atom at the Fermi level.", "The resistivity times λ is 39.6 × 10⁻¹⁶ Ω m² along [101], 48.8 along b and 49.4 along [10−1], with a harmonic mean of 45.4."]}, "run_times": {"this_property": ["r²SCAN+rVV10 single point with band energies, 7 runs (16 atoms, 72 k-points): from 29 s (bands at 40 k-points) to 2.7 min (bands at 664 k-points) on 16 vCPUs (Intel Xeon), summing to 8.7 min.", "BoltzTraP2, band interpolation and Boltzmann transport, 4 runs (16 atoms): from 1 s (6 bands, 40 irreducible k-points) to 3 s (5 bands, 664 irreducible k-points) on 4 vCPUs (AMD EPYC), summing to 8 s.", "Together these used 2.3 vCPU-hours."]}}